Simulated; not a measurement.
{"formula": "BiCu2GaSe4", "space_group": "I-42m", "property": "dielectric response", "method": {"name": "r²SCAN perturbation theory for the field, and r²SCAN+rVV10 finite displacements for the vibrations, at 0 K", "program": "dft", "known_error": "In our tests of r²SCAN on salts of Pb or Bi, without spin–orbit coupling, the static permittivity was typically 17% from the measured one and up to 68% (12 crystals), and the electronic permittivity was typically 26% too low where it was over 10 (6 crystals)."}, "notes": ["Our six compounds of Cu had electronic permittivities 15 to 38% too high.", "The indices and the reflectance, at normal incidence, hold well below the gap and above the vibrations, and the polarisability is by Clausius and Mossotti's relation. A single permittivity is a mean over directions, and the single index and the reflectance follow from the mean electronic permittivity. The principal indices are listed lowest first, and the birefringence is their spread.", "Tensors have x along a and y in the plane of a and b, and a Born tensor is that of the atom at its site's listed position, with a row for each direction of the field.", "The listed frequencies are harmonic, at Γ and transverse, with each degenerate set given once. Stability away from Γ wasn't calculated.", "The static permittivity is for a cell that keeps its shape, so it leaves out any part from a piezoelectric strain.", "The remaining notes are on the crystal's structure and ground state.", "The ground state's two gaps alone don't show whether spin–orbit coupling has inverted the bands.", "r²SCAN+rVV10 puts Cu's and Ag's filled d levels too high, so such a compound's gap is typically 0.6 to 1.1 eV too narrow, and can close.", "With spin–orbit coupling a gap in r²SCAN+rVV10 is usually too narrow, unless the bands are inverted, so it needn't be nearer the real one than the gap without."], "caution": "Some of these results are doubtful; see the notes after them.", "values": {"static_permittivity": 15.6, "electronic_permittivity": 10.7, "ionic_permittivity": 4.95, "refractive_index": 3.27, "principal_refractive_indices": [3.126, 3.335, 3.335], "birefringence": 0.209, "reflectance_below_the_gap": 0.282, "electronic_polarisability_Å3_per_formula_unit": 35.3, "static_permittivity_tensor": [[17.6, 0, 0], [0, 17.6, 0], [0, 0, 11.6]], "electronic_permittivity_tensor": [[11.1, 0, 0], [0, 11.1, 0], [0, 0, 9.77]], "born_charges_e": [{"site": "Bi", "mean": 2.89, "tensor": [[3.09, 0, 0], [0, 3.09, 0], [0, 0, 2.49]]}, {"site": "Cu", "mean": 0.86, "tensor": [[0.91, 0, 0], [0, 0.91, 0], [0, 0, 0.78]]}, {"site": "Ga", "mean": 2.65, "tensor": [[2.97, 0, 0], [0, 2.97, 0], [0, 0, 1.99]]}, {"site": "Se", "mean": -1.82, "tensor": [[-1.97, -1.26, -0.36], [-1.26, -1.97, -0.36], [-0.3, -0.3, -1.51]]}], "infrared_active_frequencies_cm-1": [30, 58, 84, 128, 138, 153, 174, 186, 229, 241], "permittivity_that_each_adds": [1.38, 0.0, 0.21, 0.17, 1.38, 0.54, 0.3, 0.22, 0.62, 0.13], "other_optical_frequencies_cm-1": [53, 168, 171, 183, 193], "highest_polar_longitudinal_frequency_cm-1": 246}, "structure": {"cell": {"a": 5.908, "c": 11.109}, "sites": [["Bi", "2a", 0, 0, 0], ["Cu", "4d", 0, 0.5, 0.25], ["Ga", "2b", 0, 0, 0.5], ["Se", "8i", 0.2191, 0.2191, 0.3574]], "relaxed_in": "r²SCAN+rVV10", "starting_structure": "a calculated one from the Alexandria database"}, "ground_state": {"method": "r²SCAN+rVV10", "program": "dft", "energy_above_hull_meV_per_atom": 89, "magnetic_order": "none"}, "notes_on_the_results": {"notes": ["The least direct gap is only 0.84 eV in r²SCAN+rVV10, whose gaps are usually too narrow, and spin–orbit coupling is left out, so the electronic permittivity and the figures that follow from it may be far off.", "Of the 4.95 that the ions add to the mean permittivity, 1.38 comes from the vibration at 30 cm⁻¹ (kinetic energy 42% Se, 29% Cu and 29% Bi), 1.38 from that at 138 cm⁻¹ (42% Se, 39% Bi and 13% Cu) and 0.62 from that at 229 cm⁻¹ (53% Se and 46% Ga). The polar vibrations' mean frequency, weighted by what each adds and taken over inverse squares, is 54 cm⁻¹.", "The lowest optical vibration's kinetic energy is 42% Se, 29% Cu and 29% Bi, and the highest one's 63% Ga and 37% Se.", "The stiffness against its softest strain is too small, or too uncertain, to tell whether the structure is mechanically stable.", "Spin–orbit coupling more than halves the gap in r²SCAN+rVV10, so these values, which leave it out, may be far off."]}, "run_times": {"this_property": ["r²SCAN+rVV10 finite-difference Γ-point phonons with their ground state (8 atoms, 147 k-points): 31 s on 16 vCPUs (AMD EPYC).", "r²SCAN DFPT permittivity and Born charges with their ground state (8 atoms, 147 k-points, further k-points of its own for the field's response): 32 s on 16 vCPUs (Intel Xeon).", "Together these used 17 vCPU-minutes."]}}